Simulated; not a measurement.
{"formula": "Li2B6O9F2", "space_group": "Cc", "property": "Seebeck coefficient against doping and temperature", "of": {"carriers": "holes"}, "method": {"name": "Boltzmann equation at a constant relaxation time, on HSE06's bands with spin–orbit coupling, as our own script fitted them to its levels and r²SCAN's", "program": "The DFT code and BoltzTraP2 26.3.1", "known_error": "In our only tests with gaps over 1 eV in r²SCAN, on three oxides and TiCoSb, whose gaps reach 2.2 eV, it fell short of all 14 measured coefficients, typically by a third. Our checks add no k-points between the lines that a note describes, so a value can occasionally be off by several times what they show, above all where many bands cross near an edge, as in a supercell."}, "notes": ["Each mass is that of one parabolic band with as many holes and the same conductivity or Seebeck coefficient.", "While one sign of carrier conducts, the coefficient depends on how the relaxation time changes with energy, and not on its length. The second set of values has scattering in proportion to the density of states, which in doped crystals missed measurements by more, nearly always falling short, and sometimes had the wrong sign.", "The highest power factor is sought among the dopings of 10¹⁷ to 10²¹ per cm³ that give the coefficient the carriers' own sign, and leave the Fermi level within 0.5 eV of the gap.", "Doping only moves the Fermi level in the static crystal's bands, which is crude at 10²¹ per cm³. Phonon drag and polarons are left out, and whether the crystal can be so doped or so heated isn't calculated.", "The remaining notes are on the crystal's structure and ground state.", "The gap in r²SCAN is typically 20 to 30% too narrow, by our tests."], "caution": "Some of these results are doubtful; see the notes after them.", "structure": {"cell": {"a": 4.817, "b": 16.19, "c": 10.027, "beta": 91.91}, "sites": [["Li", "4a", 0, 0.036, 0], ["Li", "4a", 0.0807, 0.2545, 0.17], ["B", "4a", -0.007, 0.0951, 0.707], ["B", "4a", 0.039, 0.3683, 0.6027], ["B", "4a", 0.2295, 0.2573, 0.4608], ["B", "4a", 0.245, 0.4663, 0.765], ["B", "4a", 0.3429, 0.1634, 0.8754], ["B", "4a", 0.4835, 0.148, 0.3419], ["O", "4a", 0.0235, 0.269, 0.3651], ["O", "4a", 0.1549, 0.4178, 0.868], ["O", "4a", 0.1813, 0.153, 0.7664], ["O", "4a", 0.192, 0.4442, 0.6355], ["O", "4a", 0.2514, 0.3057, 0.5701], ["O", "4a", 0.342, 0.1174, 0.9892], ["O", "4a", 0.3822, 0.1636, 0.2157], ["O", "4a", 0.3951, 0.4656, 0.3027], ["O", "4a", 0.4248, 0.1974, 0.4483], ["F", "4a", 0.1241, 0.054, 0.6004], ["F", "4a", 0.2654, 0.3597, 0.1516]], "relaxed_in": "r²SCAN", "starting_structure": "a calculated one from the Materials Project"}, "values": {"net_doping_per_cm3": [1e+18, 1e+19, 1e+20, 1e+21], "seebeck_coefficient_microvolt_per_K": {"300 K": [738, 540, 342, 142], "600 K": [776, 577, 378, 176], "900 K": [795, 596, 398, 195]}, "seebeck_coefficient_with_scattering_by_density_of_states_microvolt_per_K": {"300 K": [724, 525, 328, 136], "600 K": [780, 581, 383, 184], "900 K": [806, 607, 409, 209]}, "seebeck_coefficient_by_axis_microvolt_per_K": {"best conducting": {"300 K": [740, 542, 343, 142], "600 K": [772, 574, 375, 171], "900 K": [788, 589, 390, 186]}, "second": {"300 K": [722, 524, 326, 132], "600 K": [787, 589, 391, 195], "900 K": [821, 623, 424, 227]}, "third": {"300 K": [745, 546, 349, 161], "600 K": [812, 614, 415, 218], "900 K": [843, 644, 446, 248]}}, "conductivity_over_relaxation_time_1e18_per_ohm_m_s": {"300 K": [0.0038, 0.038, 0.38, 3.4], "600 K": [0.0027, 0.027, 0.27, 2.4], "900 K": [0.002, 0.02, 0.2, 1.8]}, "conductivity_over_relaxation_time_by_axis_1e18_per_ohm_m_s": {"best conducting": {"300 K": [0.0097, 0.097, 0.96, 8.8], "600 K": [0.0068, 0.068, 0.67, 6.1], "900 K": [0.005, 0.05, 0.49, 4.5]}, "second": {"300 K": [0.0013, 0.013, 0.13, 1.1], "600 K": [0.00091, 0.0091, 0.09, 0.82], "900 K": [0.00075, 0.0075, 0.074, 0.7]}, "third": {"300 K": [0.00045, 0.0044, 0.044, 0.4], "600 K": [0.00038, 0.0038, 0.037, 0.36], "900 K": [0.00035, 0.0035, 0.035, 0.34]}}, "fermi_level_below_the_valence_band_top_eV": {"300 K": [-0.17, -0.11, -0.05, 0.02], "600 K": [-0.39, -0.27, -0.15, -0.02], "900 K": [-0.62, -0.44, -0.26, -0.07]}, "conductivity_mass_in_electron_masses": {"300 K": [7.4, 7.4, 7.5, 8.3], "600 K": [10, 10, 11, 12], "900 K": [14, 14, 14, 15]}, "seebeck_mass_in_electron_masses": {"300 K": [6.7, 6.7, 6.6, 5.6], "600 K": [4.4, 4.4, 4.4, 3.9], "900 K": [3.4, 3.4, 3.4, 3.1]}, "highest_power_factor_over_relaxation_time_1e10_W_per_m_K2_s": {"300 K": 7.5, "600 K": 7.6, "900 K": 7.0}, "doping_at_that_power_factor_per_cm3": {"300 K": 6e+20, "600 K": 8e+20, "900 K": 1e+21}, "seebeck_coefficient_at_that_power_factor_microvolt_per_K": {"300 K": 189, "600 K": 197, "900 K": 199}, "gap_of_these_bands_eV": 8.11}, "ground_state": {"method": "r²SCAN", "program": "dft", "energy_above_hull_meV_per_atom": 0, "magnetic_order": "none"}, "notes_on_the_results": {"notes": ["The holes are so heavy that they may hop rather than move in bands, which the calculation assumes.", "The bands are r²SCAN's, corrected by a fit to HSE06's own levels at 36 k-points. Near the edges the fit misses a point that is left out of it by about 2 meV, on average.", "The bands have a gap of 8.11 eV, against a gap of 6.93 eV in r²SCAN with spin–orbit coupling.", "Within 0.3 eV of their top, the valence bands have maxima at the zone-boundary point k = (0.5, 0.5, −0.5) (one valley) and at the zone-boundary point k = (0.5, 0.5, 0) (one valley, 0.12 eV lower). Here k is in the reciprocal axes of the conventional cell. Valleys with a barrier of under 15 meV between them count as one. Where two bands cross, the interpolation can make the crossing look like a valley.", "The sums count the calculated bands' states within 1.2 eV of the band edges, with BoltzTraP2's limit on the Fermi function's argument (fd._FD_XMAX) set to 60. For the second set, our script finds the mean squared velocity at each energy in bins of 0.005 meV, on up to eight randomly shifted k-meshes.", "BoltzTraP2 interpolated the bands from 961 k-points that symmetry leaves distinct, and misses further points near the edges by about 1 meV. The crystal's lattice planes lie up to 10.0 Å apart, so each k-point near a band edge was put on a line of 16 across the zone, at right angles to those planes. As a check, the sums were repeated with lines of half as many, and with a Fourier series that is smoother from one line to the next, each time with other random shifts. That changes the given tables of Seebeck coefficients and conductivities by 5% or less, with a coefficient's size taken as at least 86 μV/K and at most 500.", "The values without an axis are for grains of all orientations side by side. In so low a symmetry the axes are the conductivity's principal ones, which are found anew at each doping and temperature. It can conduct under 5% as well along the third as it does at best, so the coefficient there is of little use."]}, "run_times": {"this_property": ["r²SCAN+SOC single point with band energies, 6 runs (38 atoms, 30 k-points): from 40 s (bands at 6 k-points) to 2.2 min (bands at 52 k-points) on 16 vCPUs (Intel Xeon), summing to 6.7 min.", "Gaussian-process model of a hybrid's correction to the bands, 3 runs: 2 to 3 s each on 4 vCPUs (AMD EPYC), summing to 7 s.", "HSE06+SOC single point with band energies, 4 runs (38 atoms, 12 k-points, light settings): from 3.0 min (bands at 6 k-points) to 5.4 min (bands at 9 k-points) on 32 vCPUs (Intel Xeon), summing to 17 min.", "r²SCAN+SOC single point with band energies, 10 runs (38 atoms, 30 k-points): from 95 s to 6.8 min (both of those: bands at 82 k-points) on 16 vCPUs (Intel Xeon), summing to 38 min.", "BoltzTraP2, band interpolation and Boltzmann transport, 3 runs (38 atoms, 40 bands): from 50 s (483 irreducible k-points) to 62 s (961 irreducible k-points) on 4 vCPUs (AMD EPYC), summing to 2.8 min.", "BoltzTraP2, band interpolation and search for valleys (38 atoms, 40 bands, 150 irreducible k-points): 2 s on 4 vCPUs (AMD EPYC).", "Together these used 21 vCPU-hours."]}}